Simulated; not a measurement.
{"formula": "Rb3OCl", "space_group": "Pnma", "property": "refractive index and optical absorption", "method": {"name": "r²SCAN+rVV10 by independent particles, moved to HSE06's gap, without excitons, local fields, phonons or spin–orbit coupling", "program": "dft", "known_error": "In our tests on 54 crystals with direct gaps over 1.2 eV, it missed the refractive index measured below the gap by 3% on average, while Abbe numbers were about a quarter too high, and absorption near the edge was often only half the measured."}, "notes": ["The onsets share the error of HSE06's gap. In our tests on 150 semiconductors to which it gave 1 to 4 eV, HSE06 missed the measured gap by 0.3 eV on average, and was up to about 1 eV too narrow in ionic ones.", "The remaining notes are on the crystal's structure and ground state.", "The gap in r²SCAN+rVV10 is typically 20 to 30% too narrow, by our tests."], "caution": "The crystal's structure or ground state is in some doubt; see the notes after the results.", "structure": {"cell": {"a": 8.578, "b": 4.293, "c": 15.475}, "sites": [["Rb", "4c", 0.0227, 0.25, 0.0972], ["Rb", "4c", 0.1668, 0.25, 0.5031], ["Rb", "4c", 0.3049, 0.25, 0.7887], ["O", "4c", 0.1747, 0.25, 0.9383], ["Cl", "4c", 0.408, 0.25, 0.1741]], "relaxed_in": "r²SCAN+rVV10", "starting_structure": "a calculated one from the Materials Project"}, "values": {"refractive_index_at_long_wavelengths": 1.7, "electronic_permittivity": 2.88, "refractive_index_at_589_nm": 1.75, "refractive_index_at_589_nm_by_polarisation": {"along a": 1.75, "along b": 1.73, "along c": 1.77}, "birefringence_at_long_wavelengths": 0.027, "birefringence_at_589_nm": 0.037, "abbe_number": 14, "onset_of_direct_absorption_at_1_per_μm_eV": 2.94, "onset_above_band_gap_eV": 0.29, "onset_of_direct_absorption_at_10_per_μm_eV": 4.4, "direct_absorption_at_589_nm_per_μm": 0, "efficiency_of_an_ideal_solar_cell_0.5_μm_thick_by_direct_absorption_percent": 4.7}, "ground_state": {"method": "r²SCAN+rVV10", "program": "dft", "energy_above_hull_meV_per_atom": 0, "magnetic_order": "none"}, "notes_on_the_results": {"notes": ["Every transition is moved up by 0.85 eV, which makes the least direct gap 2.80 eV, as in HSE06. The band gap in HSE06 is 2.65 eV, and without phonons nothing is absorbed between the two.", "The transition across r²SCAN+rVV10's least direct gap, at Γ, is forbidden or nearly so: its Kane energy 2|p|²/m is under 0.01 eV. The first transition at that point whose mean Kane energy is 1 eV or more lies 0.12 eV higher.", "The polarisations' onsets lie close together: their spread, from where one reaches 1 per μm to where all do, is 0.04 eV.", "Up to 10 eV, the mean ε₂, smoothed by 0.1 eV, has peaks of 2.0 at 4.8 eV, 1.6 at 5.6 eV and 2.7 at 9.5 eV.", "Sunlight (AM1.5G) offers 4.5 mA/cm² above the band gap of 2.65 eV, of which a film 500 nm thick on a mirror, with no reflection at its front, absorbs 2.2 by direct transitions. With only the radiative loss of a perfect absorber with that gap, a film's efficiency would be 4.7%.", "The remaining notes are on the crystal's structure and ground state.", "Learned potentials relaxed some other structures of this formula and put them higher, and DFT didn't calculate them, so one may still be lower."]}, "run_times": {"this_property": ["HSE06 single point with band energies (20 atoms, 24 k-points, bands at 4 k-points): 18 s on 32 vCPUs (AMD EPYC).", "r²SCAN+rVV10 single point with independent-particle optics (20 atoms, 36 k-points, 18-point k-mesh for the optics, 181 bands, k·p interpolation between the k-points): 39 s on 4 vCPUs (AMD EPYC).", "r²SCAN+rVV10 single point with independent-particle optics (20 atoms, 36 k-points, 1 k-point for the optics, 37 empty bands): 24 s on 4 vCPUs (AMD EPYC).", "Together these used 14 vCPU-minutes."]}}